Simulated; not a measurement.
{"formula": "ZrTi4In3", "space_group": "P4/mmm", "property": "magnetic ground state among collinear orders", "method": {"name": "r²SCAN", "program": "dft", "known_error": "On metals with no moment on V to Ni or in an f shell in our tests, it told rightly whether a magnet has a net moment or is an antiferromagnet in 4 of 7, gave moments to 7 of 18 that have no magnetic order, and made weak magnets' moments several times too large. Its competing phases and elements may have used any of our builds. Put on one zero, their energies agreed within 0.13 meV per atom in nine of ten, but about one magnetic run in fifty ended in another state."}, "notes": ["The moments are spins alone, and a site's is that within a sphere whose radius is about 0.4 of its atom's shortest bond.", "r²SCAN can give a metal moments that are too large, or that the real one lacks, and can choose the wrong order."], "caution": "Some of these results are doubtful; see the notes after them.", "structure": {"cell": {"a": 4.2, "c": 8.906}, "sites": [["Zr", "1a", 0, 0, 0], ["Ti", "4i", 0, 0.5, 0.2523], ["In", "1b", 0, 0, 0.5], ["In", "1c", 0.5, 0.5, 0], ["In", "1d", 0.5, 0.5, 0.5]], "relaxed_in": "r²SCAN", "starting_structure": "a calculated one from the Alexandria database"}, "values": {"magnetic_order": "antiferromagnetic", "kind_of_order_is_decided_in_this_method": true, "net_moment_μB_per_formula_unit": 0.0, "site_moments_μB": {"Ti": [0.86, -0.86]}, "list_of_orders": [{"order": "spins opposed in half of the Ti–Ti pairs at 2.99 Å and half at 4.37 Å", "energy_meV_per_magnetic_atom": -9.7}, {"order": "spins opposed in half of the Ti–Ti pairs at 2.99 Å and all at 4.37 Å", "energy_meV_per_magnetic_atom": -7.7}, {"order": "spins opposed in none of the Ti–Ti pairs at 2.99 Å, all of the Ti–Zr pairs at 3.04 Å and half of the Ti–Ti pairs at 4.37 Å (0.2 μB on Zr)", "energy_meV_per_magnetic_atom": -6.2}, {"order": "the ground state's order (spins opposed in none of the Ti–Ti pairs at 2.99 Å and all at 4.37 Å)", "energy_meV_per_magnetic_atom": -4.2}, {"order": "parallel spins (0.2 μB on Zr and 0.6 μB on Ti)", "energy_meV_per_magnetic_atom": 0}, {"order": "spins opposed in all of the Ti–Ti pairs at 2.99 Å and all at 4.37 Å", "energy_meV_per_magnetic_atom": 9.5}]}, "ground_state": {"method": "r²SCAN", "program": "dft", "energy_above_hull_meV_per_atom": 58}, "notes_on_the_results": {"notes": ["By their coarse meshes of k-points, the list's energies can be several meV off.", "Spins are parallel out to 4.20 Å, and opposed in all of the Ti–Ti pairs at 4.41 Å and in all at 4.49 Å. The spins form alternating (001) layers, 4.5 Å apart.", "This is the lowest state found from 21 collinear starts. The list's distances and energies, per Ti, are from rougher runs with fewer k-points, on the structure relaxed from parallel spins. With the two compared states relaxed and with the full k-points, this state lies 4.6 meV per Ti below parallel spins. The order that is lowest in the list ends 0.5 meV per Ti above this one. The list leaves out further states, from −5.6 up."]}}